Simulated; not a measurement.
{"formula": "SrZnO2", "space_group": "Pnma", "property": "point defect", "of": {"defect": "Li on Zn's site"}, "method": {"name": "r²SCAN supercell at one k-point, searched from several starting structures in PBEsol, corrected for its size, and set against HSE06's band edges, with the energies of the states that are stable or nearly so from a larger supercell of 192 atoms", "program": "VASP 6.6.1, with our DFT code for the band edges and the permittivity, and pydefect 0.10.1 for the correction", "known_error": "Twenty-four acceptors' levels were 0.26 eV from measured ones on average, and mostly too deep, and localised holes were up to 0.8 eV too deep; formation energies were 0.5 eV off for Schottky and Frenkel pairs, nearly all in halides, and a like calculation of neutral oxygen vacancies was 0.8 eV off; those tests had no larger supercell, with which 21 acceptors' error fell from 0.22 to 0.16 eV."}, "notes": ["Charges from +1 to −1 were calculated, in a supercell of 96 atoms whose images lie 11.6 Å apart. There, at one mean-value k-point, away from Γ, VASP relaxed 15 defect structures with PBEsol, and then, with r²SCAN, the best at each charge that the defect held. A relaxation stops, often at its first step in the second functional, once it is predicted to gain under 4 meV more in the first or 8 meV in the second, and that gain is counted. One that runs out of steps may have up to 50 meV left. The size correction (after Kumagai and Oba) uses a static permittivity of 12.0 to 15.2 by axis.", "The remaining notes are on the crystal's structure and ground state.", "The gap in r²SCAN is typically 20 to 30% too narrow, by our tests."], "caution": "Some of these results are doubtful; see the notes after them.", "structure": {"cell": {"a": 5.818, "b": 3.337, "c": 11.331}, "sites": [["Sr", "4c", 0.1924, 0.25, 0.131], ["Zn", "4c", 0.2934, 0.25, 0.8688], ["O", "4c", 0.0489, 0.25, 0.7418], ["O", "4c", 0.2619, 0.25, 0.4585]], "relaxed_in": "r²SCAN", "starting_structure": "a measured one from the Crystallography Open Database"}, "values": {"host_band_gap_eV": 3.85, "stable_charges": [0, -1], "further_charges_may_be_stable": true, "transition_levels": [{"charges": "0/-1", "above_valence_band_eV": 0.76, "below_conduction_band_eV": 3.09, "kind": "hole localised at the defect"}], "formation_energy_with_fermi_level_at_valence_band_top_eV": {"+1": 1.4, "0": 1.03, "-1": 1.79}, "formation_energy_with_fermi_level_in_mid_gap_eV": -0.13, "growth_for_these_energies": {"favours_the_defect": "most", "chemical_potentials_from_elements_at_0_K_eV": {"Li": -2.45, "Zn": -2.24}, "in_equilibrium_with": ["O₂ gas at 1000 K and 1 bar", "solid SrO from the Materials Project", "solid Li₆ZnO₄ from the Materials Project"]}, "unpaired_electrons": {"0": 1, "-1": 0}, "capture_of_a_carrier": {"charge_before": 0, "captures": "electron", "zero_phonon_line_eV": 3.09, "relaxation_energy_eV": 0.69, "mean_phonon_energy_meV": 55, "huang_rhys_factor": 12.6, "classical_barrier_to_nonradiative_capture_eV": 2.08, "emission_peak_if_radiative_eV": 2.4, "emission_width_at_300_K_eV": 0.52}}, "ground_state": {"method": "r²SCAN", "program": "our DFT code", "energy_above_hull_meV_per_atom": 0, "magnetic_order": "none"}, "notes_on_the_results": {"notes": ["Aligned by the mean electrostatic potential, HSE06's valence-band top lies 0.82 eV below r²SCAN's, and its conduction-band bottom 0.24 eV above r²SCAN's, whose gap is 2.78 eV with the supercell's settings. Unless it is said below, a deep level stays put while those edges move, so its depth changes by that edge's shift.", "With r²SCAN, VASP also relaxed the states that are stable or nearly so in a larger supercell, of 192 atoms whose images lie 15.1 Å apart, and corrected them likewise. That changed their energies by 0.00 eV at 0 with the hole trapped and −0.02 eV at −1. The results include those changes, while the structures, the relaxation that follows a capture and any other state's energy are the first cell's. Counting from the valence-band top, the first cell alone gave (0/−1) at 0.77 eV.", "At the level (0/−1) the hole is localised on a pair of O that were 2.92 Å apart. Its energy is taken from the orbital that it empties, in the distorted cell with that orbital filled, since r²SCAN would spread it out, and moves with the valence-band top from r²SCAN to HSE06. It isn't known whether the defect can turn positive, since no starting structure put a second hole into the first one's distortion.", "At a charge of −1, it has 4 O at 1.94 to 2.07 Å, where Zn had 4 O at 1.94 to 2.02 Å. At a charge of 0 the defect has the localised hole. It is shared by two O, which close from 2.92 to 2.78 Å and hold 40% and 20% of its orbital.", "At a charge of +1 it or the atoms near it can rearrange, but the best such structure that was found misses being stable by 0.36 eV where it comes nearest: it has 4 O at 1.79 to 2.15 Å, where Zn had 4 O at 1.94 to 2.02 Å, and lies 0.4 Å off the site, and one O atom has moved 1.1 Å off its site, and two O have formed a bond of 1.54 Å.", "At a charge of 0 the defect can capture an electron from the conduction-band bottom, which frees 3.09 eV. The atoms then move, by 1.7 amu^½ Å in mass-weighted distance, and give 0.69 eV to phonons, so the emission peaks at 2.40 eV. Of that relaxation, 0.30 eV is the correction for the cell's size, mostly for the ions' polarisation beyond it. The motion and its forces are only those within the cell. By the forces that set off that motion, the phonons' mean energy is 55 meV, and so the Huang–Rhys factor is 13. That makes the band 0.46 eV wide at half its height in the cold, and 0.52 eV at 300 K. The two states' parabolas cross 2.1 eV up, which is the classical barrier to capture without light. Any error in HSE06's gap passes into these energies. Stiff modes rule the phonons' mean energy, so the Huang–Rhys factor is a lower bound. In our tests in GaN, this method's emission peaks were 0.15 to 0.9 eV too low.", "Whether the perfect crystal traps a hole as deeply isn't known.", "O₂ is taken as no richer than at 1000 K and 1 bar, and all else is at 0 K. With the Fermi level less than 2.06 eV below the conduction-band bottom its energy is below zero, so it would form until it had pushed the Fermi level back.", "Only the nearest neighbours are listed, so longer bonds may be left out. HSE06 often makes so wide a gap too narrow, by a few tenths of an eV or, in the widest, by over 2 eV, so levels may lie further from one edge or both than is given, and one just inside the true gap may be missed. The edges' error also passes into the formation energies of charged states, and of those with a shallow or localised carrier.", "The remaining notes are on the crystal's structure and ground state.", "Learned potentials relaxed some other structures of this formula and put them higher, and DFT didn't calculate them, so one may still be lower."]}, "run_times": {"this_property": ["Our DFT code, r²SCAN single point (16 atoms, 40 k-points): 11 s on 4 vCPUs (Intel Xeon 6975P-C).", "Our DFT code, HSE06 single point with band energies (16 atoms, 40 k-points, bands at 3 k-points): 47 s on 16 vCPUs (AMD EPYC 9R45).", "Our DFT code, r²SCAN single point with band energies (16 atoms, 135 k-points, bands at 4 k-points): 17 s on 4 vCPUs (Intel Xeon 6975P-C).", "Our DFT code, r²SCAN DFPT Γ-point phonons, permittivity and Born charges with their ground state (16 atoms, 64 k-points, further k-points of its own for the field's response): 5 s on one H100 GPU.", "pydefect, finite-size charge corrections, 24 runs: 2 to 4 s each on 4 vCPUs, summing to 56 s.", "Its runs, timed or not, include those on the perfect crystal, and any on an element, but not those behind its hull of competing phases."]}}